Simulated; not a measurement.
{"formula": "NiZrSnS3", "space_group": "Cmcm", "property": "Mössbauer parameters", "of": {"nucleus": "119Sn"}, "method": {"name": "r²SCAN+rVV10", "program": "dft", "known_error": "In our tests its isomer shifts missed 27 measured ones by 0.12 mm/s on average, and its splittings were typically a quarter off, and too large for tin(II)."}, "notes": ["The parameters are for atoms at rest. Velocities are for the γ ray of 23.87 keV. The splitting has the sign of eQVzz, for the excited level's tabulated quadrupole moment Q of −132 mb (Stone, IAEA, INDC(NDS)-0833, 2021).", "The isomer shift is against CaSnO₃ or SnO₂, from the density at the nucleus by a straight line that is fitted to the measured shifts of 27 sites. How well it ranks similar crystals hasn't been tested.", "Spin–orbit coupling is left out, which can move the gradients at and beside Sn. In our tests it moved some heavy elements' by next to nothing, and Bi's in Bi₂Se₃ by over half.", "Where the asymmetry is near 1, the signs and Vzz's axis say little."], "caution": "The crystal's structure or ground state is in some doubt; see the notes after the results.", "structure": {"cell": {"a": 3.625, "b": 13.242, "c": 9.728}, "sites": [["Ni", "4c", 0, 0.4406, 0.25], ["Zr", "4a", 0, 0, 0], ["Sn", "4c", 0, 0.7859, 0.25], ["S", "4c", 0, 0.0559, 0.25], ["S", "8f", 0, 0.3641, 0.0425]], "relaxed_in": "r²SCAN+rVV10", "starting_structure": "a calculated one from the Alexandria database"}, "values": {"sites": {"Sn": {"isomer_shift_mm_per_s": 3.55, "quadrupole_splitting_mm_per_s": 1.76, "Vzz_1e21_V_per_m2": -18.9, "asymmetry": 0.88, "Vzz_axis": "along b"}}}, "ground_state": {"method": "r²SCAN+rVV10", "program": "dft", "energy_above_hull_meV_per_atom": 75, "magnetic_order": "none"}, "notes_on_the_results": {"notes": ["By Löwdin's projections, Sn's valence shell holds 1.87 s and 1.79 p electrons, of which the p orbital along the axis of Vzz holds 0.76 electrons, and the two across it 0.51 each on average. These counts move charge from anions to cations, so they compare only between sites with like neighbours, and to about 0.03 electron. In our tests such counts followed large changes of a gradient, but not always those of about 10%. In a few test crystals an s electron was worth about +3.6 mm/s of shift, and a p electron −0.4.", "The remaining notes are on the crystal's structure and ground state.", "The ground state's bands, in r²SCAN+rVV10, touch or overlap only slightly, and that functional can close a real gap."]}, "run_times": {"this_property": ["r²SCAN+rVV10 single point with electric field gradients, 2 runs (12 atoms): 17 s (432 k-points) and 23 s (900 k-points) on 16 vCPUs (AMD EPYC).", "r²SCAN+rVV10 single point (12 atoms, 432 k-points): 19 s on 16 vCPUs (AMD EPYC).", "Together these used 16 vCPU-minutes."]}}